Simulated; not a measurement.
{"subject": "Segregation of O as an interstitial to the metastable form of the coincidence interface of C54 TiSi2(001) with N-terminated TiN(111)", "series": ["Guests as interstitials at the metastable form of the coincidence interface of C54 TiSi2(001) with N-terminated TiN(111), in which the guest changes", "O as an interstitial at the interfaces of TiSi2 (C54), in which the other material or the faces that meet changes"], "method": "Plane-wave PAW r²SCAN, at a cutoff of 540 eV, with no spin–orbit coupling, zero-point energy or entropy. The periodic cell has 253 sites and one guest for every 1.38 nm² of the interface, 12.6 Å from its images. Its size is fixed, and its second interface, whose atoms are held, is 11.9 Å away across the TiSi2. The learned potential PET-MAD proposed forms at the interface from 66 starts. r²SCAN relaxed 6 of those forms, mostly the likeliest to be lowest. The perfect crystal, in a cell of 96 sites, was searched likewise. The potential also started the guest on the host's sites, with that atom pushed into a hole or onto the face, and in further holes. Forms that DFT found lower from those are included. Throughout, the perfect crystal included, the guest is an added atom. It may prefer another sort of site, which isn't compared here. A guest beside a vacancy wasn't tried, and a large one may lie lower there. Nor was it tried on the sites of the TiN or inside that, where it may lie lower. Relaxations ran to 0.015 eV/Å, looser than the program's default, on 4 k-points with a Gaussian smearing of 0.25 eV. Each energy is a single point on 21 k-points, at a smearing of 0.15 eV, with a search for lower electronic states, extrapolated to no smearing. In those the program solves a few k-points and interpolates to the rest, which isn't its default, and the search's trials take a coarser mesh. The other cells' meshes are about as dense. The other methods are such single points on r²SCAN's lowest structures, scaled to their own volume of TiSi2: PBEsol (510 eV, lengths × 0.996) and RPBE (510 eV, lengths × 1.0114). Neighbours are an element's atoms up to 1.25 times as far as its nearest. A segregation energy is a form's energy less that of the guest's lowest form in the perfect crystal, so a negative one means that the interface binds it. Whether the guest would dissolve or precipitate isn't tested.", "known_errors": "In our tests on 6 cases at interfaces, twice the area moved the lowest segregation energy by 0.04 eV on average (8% of the mean size, and at most 0.11 eV), and the change in the work of separation by 0.07 eV on average (8% of the mean size, and at most 0.18 eV). Harder searches on other potentials found a form over 0.05 eV lower, in the bulk or at the interface, in none of 20 random cases, and on the faces in 4 of 20. None of those tests had a compound wire or SiO2. An added guest in a conducting compound has many forms. ", "lab_check": "Too few measurements could be compared to pass or fail our segregation energies at interfaces. Against the only one, a loosely measured enthalpy at Al's interface with Al₂O₃, r²SCAN bound the guest too weakly, by 57% of the measured size.", "clean_interface": {"method": "r²SCAN", "surface_cells_of_wire_and_partner": [7, 19], "angle_between_their_shortest_lattice_vectors_deg": 4.2, "wire_strain_percent": 0, "partner_principal_strains_percent": [-3.1, -3.6], "wire_thickness_A": 11.9, "partner_thickness_A": 9.1, "wire_atoms_in_a_full_layer": 21, "wire_atoms_added_at_the_interface": -6, "wires_outer_layers": [{"atoms": 15, "spacing_from_the_partners_first_layer_A": 1.22}], "pairs_across_the_interface": {"Si-N": {"shortest_A": 1.71, "within_2.18_A": {"pairs_per_nm2": 15.3, "mean_A": 1.82}}, "Si-Ti": {"shortest_A": 2.61, "within_3.25_A": {"pairs_per_nm2": 13.1, "mean_A": 2.88}}, "Ti-N": {"shortest_A": 1.96, "within_2.77_A": {"pairs_per_nm2": 10.9, "mean_A": 2.06}}, "Ti-Ti": {"shortest_A": 2.81, "within_3.84_A": {"pairs_per_nm2": 10.9, "mean_A": 2.97}}}, "work_of_separation_J_m2": 3.77, "parted_face": "The faces keep the interface's own arrangement or number of atoms, so they aren't both perfect.", "work_of_adhesion_against_a_perfect_face_J_m2": 3.34, "work_of_parting_one_layer_within_the_wire_J_m2": 2.65, "found_by": "learned potentials' searches over translations and the number of the wire's formula units, with the lowest forms relaxed in r²SCAN. The orientation and termination were chosen, and the interface was kept sharp.", "antisites": "The clean interface already has Ti near a site of the crystal's Si (0.5 Å from the plane). Sites here are named by their atoms in the clean cell. So a guest or vacancy in such an atom's place is really on the other sublattice, and its binding includes that antisite's removal, while the other element in its place restores the crystal's order."}, "doubts": ["Some of these results are doubtful; see the notes after them."], "in_the_perfect_crystal": [{"form": "interstitial", "r²SCAN": {"nearest_site_of_the_clean_cell_A": 1.44, "guest_to_neighbours_A": {"Si": [1.75, 1.76], "Ti": [1.94, 2.35, 2.35]}, "guest_Voronoi_volume_A3": 9.5, "largest_move_of_the_host_A": 0.37, "guest_Bader_charge_e": -1.71}}, {"form": "interstitial", "r²SCAN": {"nearest_site_of_the_clean_cell_A": 1.26, "guest_to_neighbours_A": {"Si": [1.68, 1.68], "Ti": [2.24, 2.24]}, "guest_Voronoi_volume_A3": 9.8, "largest_move_of_the_host_A": 0.45, "guest_Bader_charge_e": -1.77, "above_the_lowest_eV": 0.04}}], "at_the_interface": [{"form": "interstitial, 1.5 Å from the plane", "such_places_per_nm2": 0.73, "r²SCAN": {"nearest_site_of_the_clean_cell_A": 1.56, "guest_to_neighbours_A": {"Si": [1.7, 1.74], "Ti": [2.21]}, "guest_Voronoi_volume_A3": 11.9, "largest_move_of_the_host_A": 0.19, "guest_Bader_charge_e": -1.68, "segregation_energy_eV": -2.66}}, {"form": "interstitial, 1.5 Å from the plane", "such_places_per_nm2": 0.73, "r²SCAN": {"nearest_site_of_the_clean_cell_A": 1.44, "guest_to_neighbours_A": {"Si": [1.74, 1.77], "Ti": [2.0, 2.28]}, "guest_Voronoi_volume_A3": 10.6, "largest_move_of_the_host_A": 0.42, "guest_Bader_charge_e": -1.7, "segregation_energy_eV": -2.25}}, {"form": "interstitial, 1.9 Å from the plane", "such_places_per_nm2": 0.73, "r²SCAN": {"nearest_site_of_the_clean_cell_A": 1.43, "guest_to_neighbours_A": {"Si": [1.79, 1.92], "Ti": [2.07, 2.11]}, "guest_Voronoi_volume_A3": 11.3, "largest_move_of_the_host_A": 0.46, "guest_Bader_charge_e": -1.64, "segregation_energy_eV": -2.2}}, {"form": "interstitial, 1.4 Å from the plane", "such_places_per_nm2": 0.73, "r²SCAN": {"nearest_site_of_the_clean_cell_A": 1.8, "guest_to_neighbours_A": {"Si": [1.79, 1.85], "Ti": [2.03, 2.05]}, "guest_Voronoi_volume_A3": 9.9, "largest_move_of_the_host_A": 0.26, "guest_Bader_charge_e": -1.62, "segregation_energy_eV": -2.12}}, {"form": "interstitial, 1.5 Å from the plane", "such_places_per_nm2": 0.73, "r²SCAN": {"nearest_site_of_the_clean_cell_A": 1.72, "guest_to_neighbours_A": {"Si": [1.81, 1.84], "Ti": [2.08, 2.12]}, "guest_Voronoi_volume_A3": 10.5, "largest_move_of_the_host_A": 0.2, "guest_Bader_charge_e": -1.62, "segregation_energy_eV": -2.12}}, {"form": "interstitial, 1.4 Å from the plane", "such_places_per_nm2": 0.73, "r²SCAN": {"nearest_site_of_the_clean_cell_A": 1.46, "guest_to_neighbours_A": {"Si": [1.74, 1.79, 1.86]}, "guest_Voronoi_volume_A3": 10.2, "largest_move_of_the_host_A": 0.32, "guest_Bader_charge_e": -1.79, "segregation_energy_eV": -1.89}}], "lowest_form": {"segregation_energy_eV": {"r²SCAN": -2.66, "PBEsol": -2.54, "RPBE": -2.54}, "agreement": "The methods agree on the sign. In r²SCAN, PBEsol and RPBE the interface binds the guest. They span 0.12 eV, or 5% of the largest."}, "cohesion": {"method": "The cell is parted between its two materials by 13 Å of vacuum, with a dipole correction, and relaxed. The change in the work of separation is the guest's energy on the faces less that in its lowest form at the interface (Rice and Wang's measure), so a positive one strengthens it and a negative one embrittles it. This is ideal brittle parting, with no plasticity, and it matters only as far as the guest gathers there. r²SCAN relaxed 11 forms on the faces, all but one from the potential. The two materials stay joined at the cell's second interface.", "lab_check": "This sort missed its lab check, of the sign of a guest's effect on adhesion. With the guest in the lowest form that counted on either face, r²SCAN (in some cases r²SCAN+rVV10) had the right sign in 12 of 13 cases where it lowers a measured adhesion, and in 6 of 11 where it raises one (3 of 11 before we found values on oxides' faces unsound, and stopped counting them). With the guest kept on the wire's face those were 9 of 13 and 9 of 11. Most of the measurements are loose, and a bare face can be far more reactive than a real one.", "doubts": ["Some of these results are doubtful; see the notes after them."], "with_the_guest_on_the_face_of_the_wire": {"form": "added, 0.4 Å beneath the outermost plane of the face of TiSi2, though open to the vacuum", "r²SCAN": {"guest_to_neighbours_A": {"Ti": [1.95, 1.97, 1.98, 2.2]}, "largest_move_of_the_host_A": 0.25, "guest_Bader_charge_e": -1.36, "change_in_work_function_eV": -0.12, "segregation_energy_eV": -5.17}, "change_in_work_of_separation_eV_per_guest": {"r²SCAN": -2.51, "PBEsol": -2.56, "RPBE": -2.45}, "at_this_coverage": {"r²SCAN": {"J_m2": -0.29, "percent_of_the_clean_work": -7.8}}, "agreement": "The methods agree on the sign. In r²SCAN, PBEsol and RPBE it lowers the work of separation of the interface. They span 0.11 eV, or 4% of the largest."}, "with_the_guest_on_the_face_of_the_other_material": {"form": "added, on an atom of Ti that has come out through the N layer of the face of TiN", "r²SCAN": {"guest_to_neighbours_A": {"Ti": [1.62]}, "largest_move_of_the_host_A": 0.27, "guest_Bader_charge_e": -0.87, "change_in_work_function_eV": 1.87, "segregation_energy_eV": 0.75}, "change_in_work_of_separation_eV_per_guest": {"r²SCAN": 3.41, "PBEsol": 3.59, "RPBE": 2.61}, "at_this_coverage": {"r²SCAN": {"J_m2": 0.4, "percent_of_the_clean_work": 10.5}}, "agreement": "The methods agree on the sign. In r²SCAN, PBEsol and RPBE it raises the work of this parting, which isn't the easiest. They span 0.98 eV, or 27% of the largest."}, "notes_on_the_results": {"doubts": ["Relaxed again without the guest, the host of the form on the TiSi2 ends in another form, 0.66 eV below the clean parted cell in r²SCAN. The guest's energies there count from that host. If it takes that form only once the guest has gone, they're too high by as much.", "Relaxed again without the guest, the host of the form on the TiN ends in another form, 0.46 eV below the clean parted cell in r²SCAN. The guest's energies there count from that host. If it takes that form only once the guest has gone, they're too high by as much.", "In r²SCAN, PBEsol and RPBE, on the faces, the cell without the guest is magnetic, and the guest can change its moments.", "In r²SCAN and RPBE, on the faces, the cell without the guest is magnetic, which may be an artefact.", "The clean TiSi2 parts more easily within itself, so this isn't where the joint would break, and its own atoms may also gain by staying on the other face.", "So its faces are metastable, and the value of a guest that disturbs them is unsure by up to about 1.8 eV."]}}, "structure": {"about": "The lowest form at the interface, relaxed in r²SCAN, in Å, from the guest outwards. The interface is normal to z.", "cell": [[11.873, 4.132, 0.0], [2.315, 12.397, 0.0], [0.235, 0.012, 21.025]], "atoms": "O 0.00 0.00 0.00; Si -1.29 -0.88 0.68; Si -0.63 0.82 -1.41; Ti 1.67 -0.73 -1.25; N 1.21 0.06 2.23; Si 2.48 0.01 1.00; N -1.82 0.20 2.04; Si -0.72 -2.19 -1.57; N -0.79 -2.33 1.66; Si 1.73 2.13 -1.31; Ti -2.92 -0.75 -1.40; Ti -0.39 -0.65 3.28; N -0.25 2.75 2.10; Ti -3.31 0.97 0.84; Ti -0.62 -0.68 -3.56; Si 2.66 -2.54 0.42; Ti 1.34 3.36 1.01; Ti -0.63 3.45 -1.36; Si -2.90 2.00 -1.39; Si 1.46 -3.36 -1.36; Ti 1.17 1.73 3.31; Si 1.78 0.73 -3.42; Si -1.49 3.63 1.02; Si -1.36 -3.78 0.76; N 2.41 -2.58 2.15; Ti -1.63 1.89 3.30; Si -0.62 2.10 -3.56; N 2.76 2.49 2.14; Si 4.08 0.68 -1.22; Ti 2.49 -0.92 3.44; Si 1.72 -2.06 -3.48; N 3.89 -0.12 2.08; Si -3.85 -2.16 0.48; N -3.02 2.95 1.88; Si -2.94 0.70 -3.50; N -0.31 0.98 4.56; N -3.53 -2.17 2.18; Si -2.91 -3.50 -1.22; Ti 0.89 -3.27 3.29; Ti -3.35 -0.47 3.30; N 0.94 -1.63 4.57; Ti -2.08 -3.07 3.32; Si 4.34 -2.10 -1.25; Si -0.57 -3.48 -3.56; Ti -0.65 -4.84 -1.37; Si 1.00 -4.96 0.48; Si -3.01 -2.13 -3.51; N -1.93 -1.42 4.53; Ti 1.76 3.45 -3.49; N -4.74 0.52 2.12; Si 1.78 4.80 -1.21; N 2.56 0.78 4.65; Ti 4.11 -0.70 -3.39; Si -5.21 0.65 -1.22; Si 4.19 3.21 1.24; N 0.79 -4.94 2.18; Ti 4.11 3.40 -1.25; Ti 3.99 1.51 3.46; Ti -0.07 4.37 3.43; N -2.10 -4.74 2.06; Ti 5.46 0.66 0.98; N 1.43 5.02 2.13; Si 4.08 2.00 -3.39; N -3.16 1.19 4.58; Ti -2.98 3.44 -3.42; Ti 0.58 1.33 -5.63; Si 0.63 -1.38 -5.66; N 1.31 3.40 4.60; Ti 1.07 0.04 5.79; Si -1.86 -0.02 -5.68; Si -0.58 4.84 -3.47; Si -4.47 3.82 1.11; N -1.57 3.58 4.60; Si -5.52 -2.14 -1.22; Ti -1.83 0.24 5.78; Ti -4.53 2.13 3.43; Ti 2.80 4.18 3.40; N -0.66 -4.00 4.54; Ti 3.73 -3.52 3.36; Ti 1.80 -4.86 -3.38; N 5.45 2.27 2.18; Ti -0.55 -2.35 5.82; Si 2.91 -0.05 -5.59; N 3.84 -1.85 4.65; Ti 5.26 -1.11 3.38; Si 4.17 -3.44 -3.35; Ti -5.34 -0.73 -3.41; Ti -0.20 2.69 5.82; Ti -2.92 4.56 3.46; Si -1.82 2.72 -5.62; Ti -1.80 -2.76 -5.67; N 2.22 -4.22 4.57; Ti -2.98 -4.82 -3.46; Ti -4.98 -2.88 3.34; Ti -0.74 -5.71 3.33; N -4.80 -1.22 4.62; Ti 2.33 -2.55 5.83; N 4.31 4.76 2.19; Ti -2.03 -6.42 0.85; Ti 2.99 -2.79 -5.53; Si 2.99 2.73 -5.60; Ti 2.69 2.46 5.88; N -3.56 -3.80 4.57; Si 0.52 4.11 -5.60; Si 0.61 -4.18 -5.60; N 4.20 3.18 4.65; N -0.43 -0.69 7.02; Ti -3.42 -2.14 5.82; Si -4.13 -1.39 -5.61; Ti -4.21 1.33 -5.58; Si -3.08 -6.27 -1.40; Ti 3.96 -0.18 5.92; N 5.42 0.54 4.62; Si -5.31 -3.45 -3.41; Ti -3.06 2.88 5.84; N -5.11 -4.62 2.12; Si 4.17 4.79 -3.42; Si 1.68 6.13 -3.44; Ti -3.67 -5.42 3.31; Ti -5.34 -4.89 -1.28; N 1.18 1.73 7.06; Si 4.13 6.03 -1.23; N -4.43 3.83 4.61; N -1.69 1.94 7.05; Ti -4.68 0.47 5.88; N 2.43 -0.88 7.12; Ti 0.71 -4.95 5.80; Ti 5.76 3.88 3.40; Ti -2.15 -4.76 5.80; Ti 5.32 1.38 -5.55; N 0.82 -3.29 7.06; N -3.29 -0.49 7.09; Si 0.55 -0.07 -7.84; Ti 1.43 5.06 5.88; N -2.04 -3.10 7.04; N 2.96 5.80 4.62; Si -1.73 -5.48 -5.60; Ti 5.70 5.58 0.98; Si -4.25 4.07 -5.50; Si -1.80 -1.29 -7.78; Si -5.23 -6.10 1.05; Si -4.21 -4.14 -5.60; N -2.28 -6.37 4.58; Si 0.58 2.78 -7.67; Ti -1.76 1.38 -7.87; N -3.83 -7.11 1.86; Ti -0.32 0.98 8.24; Ti 0.58 -2.80 -7.80; N -0.08 4.34 7.10; Ti 2.93 5.48 -5.56; N 4.06 1.51 7.13; Si 2.97 -1.44 -7.70; Ti 5.58 2.20 5.89; Ti 2.94 1.33 -7.80; Ti 0.93 -1.62 8.34; Ti 4.48 6.51 3.34; Ti -1.89 -1.44 8.27; Si 5.27 4.10 -5.54; N 2.82 4.12 7.10; N -4.55 2.14 7.09; N 3.72 -3.48 7.10; Ti 4.34 4.84 5.85; Ti 2.54 0.81 8.38; Si -4.24 -0.09 -7.76; Si -1.80 4.12 -7.65; Si -5.37 -6.26 -3.38; N -2.95 4.55 7.11; Ti -3.17 1.17 8.32; Si -1.81 -4.16 -7.75; Ti -5.04 -4.56 5.88; N 5.33 -1.11 7.15; Ti 1.29 3.41 8.33; Si -4.14 2.80 -7.62; N -0.79 -5.68 7.09; N -4.93 -2.87 7.12; Si 2.87 4.07 -7.69; Si 5.28 -0.11 -7.54; Si 2.95 -4.22 -7.64; Ti -1.58 3.59 8.36; Ti -0.64 -4.01 8.30; N -5.15 -6.18 4.60; N 5.84 5.57 4.61; Ti -4.21 -2.80 -7.84; Ti 3.80 -1.83 8.37; Si -5.36 -7.64 -1.12; Si 0.68 -5.51 -7.68; Ti 0.54 5.52 -7.76; Si 6.50 6.14 -3.37; Ti 2.21 -4.21 8.31; N 0.95 0.12 9.56; N -1.71 0.25 9.50; N 6.07 7.25 2.14; N -3.66 -5.47 7.12; Ti -4.77 -1.20 8.40; N -0.20 2.62 9.38; N -6.52 -6.99 2.01; Ti -4.15 -6.89 -5.55; N -0.55 -2.39 9.46; Si 5.34 2.81 -7.70; Ti -3.57 -3.79 8.30; Ti 4.21 3.19 8.36; N 5.71 3.88 7.12; Ti -3.76 -7.12 5.86; Ti 5.42 0.57 8.41; Ti 6.47 7.56 -1.23; Si -0.70 -2.04 -9.83; Si -6.50 -5.52 -5.47; N 2.26 -2.55 9.61; Ti -4.46 3.81 8.34; Si -0.62 0.49 -10.18; N 2.71 2.48 9.55; Si 1.77 2.31 -9.84; Ti 1.84 -0.86 -10.06; N 3.83 -0.10 9.54; Si -4.09 -5.53 -7.67; Si 5.34 6.86 -5.54; N -3.08 2.79 9.44; N -3.30 -2.21 9.57; Ti -0.61 3.43 -9.88; Ti 2.93 5.80 8.31; Ti -3.08 -0.66 -10.10; Si -3.08 2.37 -9.85; N 4.44 6.51 7.09; Si 4.13 0.19 -9.78; Si 1.90 -3.52 -9.85; N 0.73 -4.93 9.39; N -4.61 0.42 9.60; Ti -2.27 -6.40 8.34; N 1.43 5.06 9.50; Ti 5.30 5.48 -7.75; Si 4.33 -2.20 -9.74; Ti 5.95 7.24 5.85; Ti -0.49 -4.86 -9.91; Si -3.11 -3.34 -10.08; Si 1.71 4.82 -9.82; Si -5.15 0.95 -9.78; Si -2.92 4.76 -9.65; Ti 4.04 3.40 -9.92; Ti -6.65 -6.91 5.87; N 5.09 -2.83 9.65; N -2.19 -4.77 9.98; N -1.47 5.25 10.01; N 5.61 2.32 9.66; N -5.02 -4.53 9.42; Ti 5.85 5.56 8.36; N 4.32 4.93 9.62; Ti -5.21 -6.18 8.41; Si -5.90 -2.39 -9.78; Si -2.98 -6.13 -9.88; Ti -5.40 -4.86 -9.70; Ti -6.48 -6.91 -7.58; Si 4.05 6.04 -9.93; N 5.92 7.21 9.41; Ti 6.51 7.64 -9.86"}, "notes_on_the_results": {"doubts": ["The clean interface is only metastable. "]}, "run_times": ["relaxations with the learned potential PET-MAD, which propose the guest's sites, 4 runs (96 to 253 atoms): 152 to 881 s each on 16 vCPUs (AMD EPYC, Intel Xeon).", "r²SCAN relaxation, 9 runs (96 to 97 atoms): 93 to 158 s each on 8 vCPUs (AMD EPYC).", "r²SCAN single point, with a search for lower electronic states, in the DFT code, 3 runs (96 to 97 atoms): 325 to 349 s each on 8 vCPUs (AMD EPYC).", "PBEsol stresses of the perfect crystal, for its lattice, in the DFT code (6 atoms): 76 s on 16 vCPUs (AMD EPYC).", "PBEsol single point, with a search for lower electronic states, in the DFT code, 2 runs (96 to 97 atoms): 181 to 206 s each on 8 vCPUs (AMD EPYC).", "RPBE stresses of the perfect crystal, for its lattice, in the DFT code (6 atoms): 59 s on 16 vCPUs (AMD EPYC).", "RPBE single point, with a search for lower electronic states, in the DFT code, 2 runs (96 to 97 atoms): 165 to 172 s each on 8 vCPUs (AMD EPYC).", "r²SCAN relaxation, 9 runs (253 to 254 atoms): 377 to 1,296 s each on 16 vCPUs (AMD EPYC, Intel Xeon).", "r²SCAN single point, with a search for lower electronic states, in the DFT code, 9 runs (253 to 254 atoms): 66 to 209 s each on one H100.", "r²SCAN single point, with a search for lower electronic states, in the DFT code, 6 runs (254 atoms): 918 to 1,007 s each on 32 vCPUs (AMD EPYC, Intel Xeon).", "PBEsol single point, with a search for lower electronic states, in the DFT code, 2 runs (253 to 254 atoms): 623 to 697 s each on 32 vCPUs (Intel Xeon).", "RPBE single point, with a search for lower electronic states, in the DFT code, 2 runs (253 to 254 atoms): 474 to 815 s each on 32 vCPUs (Intel Xeon).", "r²SCAN relaxation, 9 runs (253 to 254 atoms): 1,137 to 5,597 s each on 32 vCPUs (AMD EPYC, AMD EPYC 9755, Intel Xeon).", "r²SCAN relaxation, 22 runs (253 to 254 atoms): 68 to 314 s each on one H100.", "PBEsol single point, with a search for lower electronic states, in the DFT code, 6 runs (253 to 254 atoms): 60 to 139 s each on one H100.", "RPBE single point, with a search for lower electronic states, in the DFT code, 6 runs (253 to 254 atoms): 70 to 148 s each on one H100."]}